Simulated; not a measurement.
{"formula": "Zr5CoSb3", "space_group": "P6_3/mcm", "property": "orbital make-up of the electronic states", "method": {"name": "r²SCAN, with Löwdin's projections of the states", "program": "our DFT code", "known_error": "In our tests on 61 crystals, our DFT code and VASP agreed within 0.05 eV on a centre and 1 point on a share nine times in ten, but another choice of orbitals often changes a share by 10 to 60% of itself, and typically moves a centre by 0.1 eV, or by 0.3 for an early metal's d and 0.7 for a metal's p."}, "notes": ["Our DFT code projects the states on free atoms' orbitals, made orthogonal by Löwdin's method, and our own script averages over energy, so counts and shares are approximate.", "A shell's centre is the mean energy of the middle 80% of its filled states, over all its element's atoms, and its marks are the means around their 10% and 90% points. Its count includes its share of the bonds, so a formally empty shell has one too.", "Energies are from the Fermi level, and states are counted down to −12 eV, or −17 for Zr 4d, Sb 5s and Sb 5p. A shell may have gaps between its marks, so its centre is a mean and needn't be a level. Weight in a distant band can pull a mark far out, and the centre too.", "Densities of states are of both spins, and are converged to about 5%, except beside narrow peaks and in dips. Those at the Fermi level are averaged over about 0.1 eV, so beside a steep edge they take in its tail.", "The rest of the states lies in shells that aren't named, such as most elements' outer s, or in no orbital, as between the atoms. Most metals' empty p shells aren't projected on, so their neighbours' counts and shares take in part of that weight.", "These states are calculated without spin–orbit coupling, which would split Sb 5p.", "The remaining notes are on the crystal's structure and ground state.", "r²SCAN puts the magnetic metals Cr, Fe and Co too low in energy beside many of their compounds, so one that has been made can seem unstable, most of all where that element is among its competing phases.", "r²SCAN can give a metal moments that are too large, or that the real one lacks, and can choose the wrong order."], "structure": {"cell": {"a": 8.632, "c": 5.774}, "sites": [["Zr", "4d", "1/3", "2/3", 0], ["Zr", "6g", 0.2537, 0, 0.25], ["Co", "2b", 0, 0, 0], ["Sb", "6g", 0.6097, 0, 0.25]], "relaxed_in": "r²SCAN", "starting_structure": "a calculated one from the Materials Project"}, "values": {"filled_shells": {"Zr 4d": {"electrons_per_atom": 3.3, "centre_eV": -2.08, "lower_mark_eV": -5.5, "upper_mark_eV": -0.4}, "Co 3d": {"electrons_per_atom": 7.8, "centre_eV": -2.25, "lower_mark_eV": -3.5, "upper_mark_eV": -0.9}, "Sb 5s": {"electrons_per_atom": 1.5, "centre_eV": -10.32, "lower_mark_eV": -11.2, "upper_mark_eV": -7.8}, "Sb 5p": {"electrons_per_atom": 3.6, "centre_eV": -3.75, "lower_mark_eV": -5.4, "upper_mark_eV": -1.9}}, "states_at_the_fermi_level_per_eV_per_atom": 0.53, "mean_states_per_eV_per_atom_in_ranges_from_the_fermi_level": {"−1.5 to 0 eV": 0.75, "−0.3 to 0 eV": 0.68, "0 to 0.3 eV": 0.55, "0 to 1.5 eV": 0.59}, "shares_at_the_fermi_level_percent": {"Zr 4d": 70, "Co 3d": 14, "Sb 5p": 6, "Sb 5s": 1, "the rest": 9}, "states_at_the_fermi_level_per_eV_per_atom_of_its_element": {"Zr 4d": 0.68, "Co 3d": 0.67, "Sb 5s": 0.011, "Sb 5p": 0.098}}, "ground_state": {"method": "r²SCAN", "program": "our DFT code", "energy_above_hull_meV_per_atom": 17, "magnetic_order": "antiferromagnetic"}, "notes_on_the_results": {"notes": ["Within 1.5 eV of the Fermi level the density of states, per eV and atom and averaged over about 0.1 eV, is highest (0.96) at −1.00 eV. It stays above half of that from −1.98 to +0.33 eV, which reaches beyond those 1.5 eV. Within 1.5 eV of the Fermi level it is lowest (0.45) at +0.40 eV."]}, "run_times": {"this_property": ["Our DFT code, r²SCAN single point with density of states (18 atoms, 150 k-points, 972-point k-mesh for the density of states, spin-polarised): 1.9 min on 16 vCPUs (AMD EPYC)."]}}